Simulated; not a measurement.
{"series": "recombinative desorption, as the cover of the other sites changes (reaction: CH₃* + H* → CH₄(g); crystal: Si; face: (001)-2×1 with rebonded SB steps; at two neighbouring rebonded atoms at a step's foot (Ge–CH₃ and Ge–H))", "what_changes": "the cover of the other sites", "about": "These values are gathered from the members' own records, and the series may have further members that aren't given here. A pair of members is compared in the methods that have both. The methods disagree on it if two put it in opposite orders, each by more than any stated margin, and it's otherwise too close to tell if one is within that margin. Signs are counted likewise. A percentage is null where the mean size is within the margin. Agreement between methods doesn't show that they're right.", "quantities": [{"quantity": "the barrier from the lowest earlier minimum on the surface to the saddle, in eV", "methods_and_checks": [{"for": ["Cl", "H"], "about": "Plane-wave PAW DFT on slabs in the DFT code, with no zero-point terms. A learned potential proposed the structures, r²SCAN+rVV10 converged them, and any other method is a single point on those. This sort of step missed our check against measurements. Against 6 measured barriers to the desorption of H₂ from Si, Ge and diamond, and of HCl and HBr from Ge, with zero-point terms added and the lowest of our mechanisms for each, r²SCAN+rVV10 was off by 0.33 eV on average (15% of their mean size), and too high in 4. On the same structures the error was 0.34 eV (15%) in HSE06-D3(BJ), 0.43 eV (19%) in rev-vdW-DF2, 0.49 eV (21%) in RPBE. Of 8 differences over 0.3 eV between those cases, r²SCAN+rVV10 had the right sign in 8, and was off by 0.63 eV (39%) on average. Most of the references rest on desorption peaks with an assumed prefactor, and are uncertain by about 15%. The largest misses, on diamond, are each for one mechanism. RPBE has no dispersion term, so can put a state that dispersion binds, as it does a large adsorbed molecule, far too high. The methods' agreement is therefore also counted without it. A value “on a cluster” is a hybrid's on the slab, corrected to the named method on a cluster that is cut from it, and so isn't independent of that hybrid's."}, {"for": ["none"], "about": "Plane-wave PAW DFT on slabs in the DFT code, with no zero-point terms. A learned potential proposed the structures, r²SCAN+rVV10 converged them, and any other method is a single point on those. This sort of step missed our check against measurements. Against 6 measured barriers to the desorption of H₂ from Si, Ge and diamond, and of HCl and HBr from Ge, with zero-point terms added and the lowest of our mechanisms for each, r²SCAN+rVV10 was off by 0.33 eV on average (15% of their mean size), and too high in 4. On the same structures the error was 0.34 eV (15%) in HSE06-D3(BJ), 0.43 eV (19%) in rev-vdW-DF2, 0.49 eV (21%) in RPBE. Of 8 differences over 0.3 eV between those cases, r²SCAN+rVV10 had the right sign in 8, and was off by 0.63 eV (39%) on average. Most of the references rest on desorption peaks with an assumed prefactor, and are uncertain by about 15%. The largest misses, on diamond, are each for one mechanism. RPBE has no dispersion term, so can put a state that dispersion binds, as it does a large adsorbed molecule, far too high. The methods' agreement is therefore also counted without it."}], "members": [{"member": "Cl", "note": "Its own record lists a doubt.", "r²SCAN+rVV10": 2.42, "CCSD(T) on a cluster": 2.75, "HSE06-D3(BJ)": 2.48, "rev-vdW-DF2": 2.17, "RPBE": 2.21, "ωB97M-V on a cluster": 2.78}, {"member": "H", "note": "Its own record lists a doubt.", "r²SCAN+rVV10": 2.47, "CCSD(T) on a cluster": 2.8, "HSE06-D3(BJ)": 2.52, "rev-vdW-DF2": 2.22, "RPBE": 2.27, "ωB97M-V on a cluster": 2.83}, {"member": "none", "note": "Its value was withheld."}], "agreement": {"margin": 0.03, "all methods but CCSD(T) on a cluster and RPBE and ωB97M-V on a cluster": {"on_each_member's_sign": {"agree": 2, "disagree": 0}, "on_each_pair's_order": {"agree": 1, "disagree": 0}}, "all methods": {"on_each_member's_sign": {"agree": 2, "disagree": 0}, "on_each_pair's_order": {"agree": 1, "disagree": 0}}, "HSE06-D3(BJ) against r²SCAN+rVV10": {"on_each_member's_sign": {"agree": 2, "disagree": 0}, "on_each_pair's_order": {"agree": 1, "disagree": 0}, "mean_difference": 0.055, "mean_absolute_difference_as_percent_of_the_mean_size": 2.2, "mean_absolute_difference_in_changes_between_members_as_percent_of_their_mean_size": 20.0}, "rev-vdW-DF2 against r²SCAN+rVV10": {"on_each_member's_sign": {"agree": 2, "disagree": 0}, "on_each_pair's_order": {"agree": 1, "disagree": 0}, "mean_difference": -0.25, "mean_absolute_difference_as_percent_of_the_mean_size": 10.2, "mean_absolute_difference_in_changes_between_members_as_percent_of_their_mean_size": 0.0}, "CCSD(T) on a cluster against r²SCAN+rVV10": {"on_each_member's_sign": {"agree": 2, "disagree": 0}, "on_each_pair's_order": {"agree": 1, "disagree": 0}, "mean_difference": 0.33, "mean_absolute_difference_as_percent_of_the_mean_size": 13.5, "mean_absolute_difference_in_changes_between_members_as_percent_of_their_mean_size": 0.0}, "RPBE against r²SCAN+rVV10": {"on_each_member's_sign": {"agree": 2, "disagree": 0}, "on_each_pair's_order": {"agree": 1, "disagree": 0}, "mean_difference": -0.205, "mean_absolute_difference_as_percent_of_the_mean_size": 8.4, "mean_absolute_difference_in_changes_between_members_as_percent_of_their_mean_size": 20.0}, "ωB97M-V on a cluster against r²SCAN+rVV10": {"on_each_member's_sign": {"agree": 2, "disagree": 0}, "on_each_pair's_order": {"agree": 1, "disagree": 0}, "mean_difference": 0.36, "mean_absolute_difference_as_percent_of_the_mean_size": 14.7, "mean_absolute_difference_in_changes_between_members_as_percent_of_their_mean_size": 0.0}}}, {"quantity": "the largest rise on the whole way from the reactants to the products, any desorption included, in eV", "methods_and_checks": [{"for": ["Cl", "H"], "about": "Plane-wave PAW DFT on slabs in the DFT code, with no zero-point terms. A learned potential proposed the structures, r²SCAN+rVV10 converged them, and any other method is a single point on those. This sort of step missed our check against measurements. Against 6 measured barriers to the desorption of H₂ from Si, Ge and diamond, and of HCl and HBr from Ge, with zero-point terms added and the lowest of our mechanisms for each, r²SCAN+rVV10 was off by 0.33 eV on average (15% of their mean size), and too high in 4. On the same structures the error was 0.34 eV (15%) in HSE06-D3(BJ), 0.43 eV (19%) in rev-vdW-DF2, 0.49 eV (21%) in RPBE. Of 8 differences over 0.3 eV between those cases, r²SCAN+rVV10 had the right sign in 8, and was off by 0.63 eV (39%) on average. Most of the references rest on desorption peaks with an assumed prefactor, and are uncertain by about 15%. The largest misses, on diamond, are each for one mechanism. RPBE has no dispersion term, so can put a state that dispersion binds, as it does a large adsorbed molecule, far too high. The methods' agreement is therefore also counted without it. A value “on a cluster” is a hybrid's on the slab, corrected to the named method on a cluster that is cut from it, and so isn't independent of that hybrid's."}, {"for": ["none"], "about": "Plane-wave PAW DFT on slabs in the DFT code, with no zero-point terms. A learned potential proposed the structures, r²SCAN+rVV10 converged them, and any other method is a single point on those. This sort of step missed our check against measurements. Against 6 measured barriers to the desorption of H₂ from Si, Ge and diamond, and of HCl and HBr from Ge, with zero-point terms added and the lowest of our mechanisms for each, r²SCAN+rVV10 was off by 0.33 eV on average (15% of their mean size), and too high in 4. On the same structures the error was 0.34 eV (15%) in HSE06-D3(BJ), 0.43 eV (19%) in rev-vdW-DF2, 0.49 eV (21%) in RPBE. Of 8 differences over 0.3 eV between those cases, r²SCAN+rVV10 had the right sign in 8, and was off by 0.63 eV (39%) on average. Most of the references rest on desorption peaks with an assumed prefactor, and are uncertain by about 15%. The largest misses, on diamond, are each for one mechanism. RPBE has no dispersion term, so can put a state that dispersion binds, as it does a large adsorbed molecule, far too high. The methods' agreement is therefore also counted without it."}], "members": [{"member": "Cl", "note": "Its own record lists a doubt.", "r²SCAN+rVV10": 2.42, "CCSD(T) on a cluster": 2.75, "HSE06-D3(BJ)": 2.48, "rev-vdW-DF2": 2.17, "RPBE": 2.21, "ωB97M-V on a cluster": 2.78}, {"member": "H", "note": "Its own record lists a doubt.", "r²SCAN+rVV10": 2.47, "CCSD(T) on a cluster": 2.8, "HSE06-D3(BJ)": 2.52, "rev-vdW-DF2": 2.22, "RPBE": 2.27, "ωB97M-V on a cluster": 2.83}, {"member": "none", "note": "Its value was withheld."}], "agreement": {"margin": 0.03, "all methods but CCSD(T) on a cluster and RPBE and ωB97M-V on a cluster": {"on_each_member's_sign": {"agree": 2, "disagree": 0}, "on_each_pair's_order": {"agree": 1, "disagree": 0}}, "all methods": {"on_each_member's_sign": {"agree": 2, "disagree": 0}, "on_each_pair's_order": {"agree": 1, "disagree": 0}}, "HSE06-D3(BJ) against r²SCAN+rVV10": {"on_each_member's_sign": {"agree": 2, "disagree": 0}, "on_each_pair's_order": {"agree": 1, "disagree": 0}, "mean_difference": 0.055, "mean_absolute_difference_as_percent_of_the_mean_size": 2.2, "mean_absolute_difference_in_changes_between_members_as_percent_of_their_mean_size": 20.0}, "rev-vdW-DF2 against r²SCAN+rVV10": {"on_each_member's_sign": {"agree": 2, "disagree": 0}, "on_each_pair's_order": {"agree": 1, "disagree": 0}, "mean_difference": -0.25, "mean_absolute_difference_as_percent_of_the_mean_size": 10.2, "mean_absolute_difference_in_changes_between_members_as_percent_of_their_mean_size": 0.0}, "CCSD(T) on a cluster against r²SCAN+rVV10": {"on_each_member's_sign": {"agree": 2, "disagree": 0}, "on_each_pair's_order": {"agree": 1, "disagree": 0}, "mean_difference": 0.33, "mean_absolute_difference_as_percent_of_the_mean_size": 13.5, "mean_absolute_difference_in_changes_between_members_as_percent_of_their_mean_size": 0.0}, "RPBE against r²SCAN+rVV10": {"on_each_member's_sign": {"agree": 2, "disagree": 0}, "on_each_pair's_order": {"agree": 1, "disagree": 0}, "mean_difference": -0.205, "mean_absolute_difference_as_percent_of_the_mean_size": 8.4, "mean_absolute_difference_in_changes_between_members_as_percent_of_their_mean_size": 20.0}, "ωB97M-V on a cluster against r²SCAN+rVV10": {"on_each_member's_sign": {"agree": 2, "disagree": 0}, "on_each_pair's_order": {"agree": 1, "disagree": 0}, "mean_difference": 0.36, "mean_absolute_difference_as_percent_of_the_mean_size": 14.7, "mean_absolute_difference_in_changes_between_members_as_percent_of_their_mean_size": 0.0}}}, {"quantity": "the reaction energy, in eV", "methods_and_checks": [{"for": ["Cl", "H"], "about": "Plane-wave PAW DFT on slabs in the DFT code, with no zero-point terms. A learned potential proposed the structures, r²SCAN+rVV10 converged them, and any other method is a single point on those. This sort of step missed our check against measurements. Against 6 measured barriers to the desorption of H₂ from Si, Ge and diamond, and of HCl and HBr from Ge, with zero-point terms added and the lowest of our mechanisms for each, r²SCAN+rVV10 was off by 0.33 eV on average (15% of their mean size), and too high in 4. On the same structures the error was 0.34 eV (15%) in HSE06-D3(BJ), 0.43 eV (19%) in rev-vdW-DF2, 0.49 eV (21%) in RPBE. Of 8 differences over 0.3 eV between those cases, r²SCAN+rVV10 had the right sign in 8, and was off by 0.63 eV (39%) on average. Most of the references rest on desorption peaks with an assumed prefactor, and are uncertain by about 15%. The largest misses, on diamond, are each for one mechanism. RPBE has no dispersion term, so can put a state that dispersion binds, as it does a large adsorbed molecule, far too high. The methods' agreement is therefore also counted without it. A value “on a cluster” is a hybrid's on the slab, corrected to the named method on a cluster that is cut from it, and so isn't independent of that hybrid's."}, {"for": ["none"], "about": "Plane-wave PAW DFT on slabs in the DFT code, with no zero-point terms. A learned potential proposed the structures, r²SCAN+rVV10 converged them, and any other method is a single point on those. This sort of step missed our check against measurements. Against 6 measured barriers to the desorption of H₂ from Si, Ge and diamond, and of HCl and HBr from Ge, with zero-point terms added and the lowest of our mechanisms for each, r²SCAN+rVV10 was off by 0.33 eV on average (15% of their mean size), and too high in 4. On the same structures the error was 0.34 eV (15%) in HSE06-D3(BJ), 0.43 eV (19%) in rev-vdW-DF2, 0.49 eV (21%) in RPBE. Of 8 differences over 0.3 eV between those cases, r²SCAN+rVV10 had the right sign in 8, and was off by 0.63 eV (39%) on average. Most of the references rest on desorption peaks with an assumed prefactor, and are uncertain by about 15%. The largest misses, on diamond, are each for one mechanism. RPBE has no dispersion term, so can put a state that dispersion binds, as it does a large adsorbed molecule, far too high. The methods' agreement is therefore also counted without it."}], "members": [{"member": "Cl", "note": "Its own record lists a doubt.", "r²SCAN+rVV10": 1.42, "HSE06-D3(BJ)": 1.47, "rev-vdW-DF2": 1.28, "RPBE": 0.9}, {"member": "H", "note": "Its own record lists a doubt.", "r²SCAN+rVV10": 1.33, "HSE06-D3(BJ)": 1.38, "rev-vdW-DF2": 1.19, "RPBE": 0.86}, {"member": "none", "note": "Its own record lists a doubt.", "r²SCAN+rVV10": 1.13, "HSE06-D3(BJ)": 1.09, "rev-vdW-DF2": 0.8, "RPBE": 0.45}], "agreement": {"margin": 0.03, "all methods but RPBE": {"on_each_member's_sign": {"agree": 3, "disagree": 0}, "on_each_pair's_order": {"agree": 3, "disagree": 0}}, "all methods": {"on_each_member's_sign": {"agree": 3, "disagree": 0}, "on_each_pair's_order": {"agree": 3, "disagree": 0}}, "HSE06-D3(BJ) against r²SCAN+rVV10": {"on_each_member's_sign": {"agree": 3, "disagree": 0}, "on_each_pair's_order": {"agree": 3, "disagree": 0}, "mean_difference": 0.02, "mean_absolute_difference_as_percent_of_the_mean_size": 3.6, "mean_absolute_difference_in_changes_between_members_as_percent_of_their_mean_size": 31.0}, "rev-vdW-DF2 against r²SCAN+rVV10": {"on_each_member's_sign": {"agree": 3, "disagree": 0}, "on_each_pair's_order": {"agree": 3, "disagree": 0}, "mean_difference": -0.203, "mean_absolute_difference_as_percent_of_the_mean_size": 15.7, "mean_absolute_difference_in_changes_between_members_as_percent_of_their_mean_size": 65.5}, "RPBE against r²SCAN+rVV10": {"on_each_member's_sign": {"agree": 3, "disagree": 0}, "on_each_pair's_order": {"agree": 3, "disagree": 0}, "mean_difference": -0.557, "mean_absolute_difference_as_percent_of_the_mean_size": 43.0, "mean_absolute_difference_in_changes_between_members_as_percent_of_their_mean_size": 72.4}}}]}